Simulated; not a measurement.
{"series": "Knocking Al, kicked with any ligands of its own, off bare Al(110), along the normal, after a modification (8 in the cell, or 8.9 per nm²)", "what_changes": "the modifier, and with it the site", "about": "These values are gathered from the members' own records, and the series may have further members that aren't given here. A pair of members is compared in the methods that have both. The methods disagree on it if two put it in opposite orders, each by more than any stated margin, and it's otherwise too close to tell if one is within that margin. Signs are counted likewise. A percentage is null where the mean size is within the margin. Agreement between methods doesn't show that they're right.", "quantities": [{"quantity": "the least kick that takes it off, in eV", "methods_and_checks": ["Molecular dynamics in r²SCAN in VASP, on few k-points, with each threshold found to within 3%. Where surfaces are compared, each has one site, chosen for its few bonds to the host, and beside a foreign atom if any is. It needn't be the easiest site. A group's atoms all get the same velocity, and the threshold for a recoil of just one of them could be quite different. A sample was searched again in other functionals. Three thresholds in r²SCAN were checked against electron-beam damage. A threshold's largest part is the energy to free an atom, which was checked by 24 elements' cohesive energies, without zero-point or spin–orbit terms. In r²SCAN those are a mean of 0.36 eV (6%) off, and the differences between elements 0.51 eV (25%), of which 94% have the right sign. The three thresholds meet the marks that were set beforehand, but those differences miss theirs, of 20%, so a comparison between elemental solids is rough."], "members": [{"member": "added Br: AlBr₂ from atom 61, with 2 bonds to Br", "note": "AlBr₃ leaves.", "r²SCAN": 2.96}, {"member": "added Cl: AlCl₂ from atom 57, with 2 bonds to Cl", "note": "AlCl₃ leaves. Its own record lists doubts.", "r²SCAN": 3.06}, {"member": "added F: AlF from atom 41, with 5 bonds to Al and F", "r²SCAN": 11.4}, {"member": "added O: Al from atom 61, with 6 bonds to Al and O", "r²SCAN": 14.8}]}, {"quantity": "the frozen removal energy, in eV", "methods_and_checks": ["In VASP, on few k-points. The energy to take the kicked atoms far away with every atom frozen, theirs and the slab's, as single points on the r²SCAN structure. The slab and the free atoms are each neutral, and each the lowest that a few starting spins led to. The other methods start from r²SCAN's electronic states, and only rVV10 has long-range dispersion. Nothing relaxes, so it's more than a desorption energy. It can't be measured."], "members": [{"member": "added Br: AlBr₂ from atom 61, with 2 bonds to Br", "r²SCAN": 2.82, "r²SCAN+rVV10": 3.09, "PBEsol": 2.88, "RPBE": 2.13}, {"member": "added Cl: AlCl₂ from atom 57, with 2 bonds to Cl", "note": "Its own record lists doubts.", "r²SCAN": 3.8, "r²SCAN+rVV10": 4.17, "PBEsol": 3.79, "RPBE": 2.75}, {"member": "added F: AlF from atom 41, with 5 bonds to Al and F", "r²SCAN": 8.36, "r²SCAN+rVV10": 8.53, "PBEsol": 7.8, "RPBE": 6.74}, {"member": "added O: Al from atom 61, with 6 bonds to Al and O", "r²SCAN": 13.2, "r²SCAN+rVV10": 13.38, "PBEsol": 12.85, "RPBE": 11.48}], "agreement": {"margin": 0.1, "all methods": {"on_each_member's_sign": {"agree": 4, "disagree": 0}, "on_each_pair's_order": {"agree": 6, "disagree": 0}}, "r²SCAN+rVV10 against r²SCAN": {"on_each_member's_sign": {"agree": 4, "disagree": 0}, "on_each_pair's_order": {"agree": 6, "disagree": 0}, "mean_difference": 0.248, "mean_absolute_difference_as_percent_of_the_mean_size": 3.5, "mean_absolute_difference_in_changes_between_members_as_percent_of_their_mean_size": 1.9}, "PBEsol against r²SCAN": {"on_each_member's_sign": {"agree": 4, "disagree": 0}, "on_each_pair's_order": {"agree": 6, "disagree": 0}, "mean_difference": -0.215, "mean_absolute_difference_as_percent_of_the_mean_size": 3.5, "mean_absolute_difference_in_changes_between_members_as_percent_of_their_mean_size": 6.2}, "RPBE against r²SCAN": {"on_each_member's_sign": {"agree": 4, "disagree": 0}, "on_each_pair's_order": {"agree": 6, "disagree": 0}, "mean_difference": -1.27, "mean_absolute_difference_as_percent_of_the_mean_size": 18.0, "mean_absolute_difference_in_changes_between_members_as_percent_of_their_mean_size": 10.3}}}]}